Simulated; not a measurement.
{"molecule": "Sc(OMe)3", "what": "How trimethoxoscandium ionises, takes up an electron and breaks into ions, in the gas", "formula": "C3H9O3Sc", "ligands": {"OMe": "methoxo"}, "about": "Each species is calculated as one molecule in vacuum, in its lowest form found. Molecules are chosen to fill series, and some have never been made.", "series": ["The ions of M(OMe)3, in the gas", "The ions of ScX3, in the gas", "The ions of ScH₃₋ₙ(OMe)ₙ, in the gas", "The ions of ScCl₃₋ₙ(OMe)ₙ, in the gas", "The ions of Sc(OMe)ₙ, in the gas", "Ions by the loss of OMe from M(OMe)3, in the gas", "Ions by the loss of X from ScX3, in the gas", "Ions by the loss of OMe from Sc(OMe)ₙ, in the gas"], "method": {"program": "PySCF 2.15.1, with density fitting. Our own code converges most of its orbitals, by direct minimisation, moves the atoms, and does some of its sums in a faster order.", "structures": "Relaxed in ωB97X-D3(BJ) and def2-TZVP (def2-SVP on C and H past 12 atoms), with core potentials beyond Kr, and with diffuse s and p functions for an anion. Differences of its forces gave the harmonic vibrations. Hirshfeld's charges and spins rest on spherical, spin-restricted Hartree–Fock atoms in their ground configurations, with fractional fillings.", "search": "A neutral's shapes, conformers and spins were searched with the learned potential OrbMol-v2, and then with DFT. Each ion was relaxed in its likely spins, first in def2-SVP, from the neutral's structure, from forms that the potential proposed and, with up to 8 atoms, from stretched and bent ones. It's the lowest form that any start reached, even if its bonds changed. Other isomers weren't searched for, and may lie lower.", "energies": "Differences of single points on those structures, with all electrons and scalar relativity (X2C), in x2c-TZVPPall with diffuse s, p and d functions (on H, x2c-TZVPall with a diffuse s). Each electronic state is the lowest found in ωB97X-D3(BJ), and the other methods start from it. Open shells are unrestricted, and so is a singlet where that was found to lower it. The main method is ωB97M-V, whose VV10 term is added after convergence, and B2GP-PLYP is a double hybrid. Each species has the spin that is lowest in ωB97M-V, unless all three other functionals put another lower. PBE0, and r²SCAN more so, tend to spread a hole or an extra electron too widely, which makes such ions too stable. An anion counts only if it holds its electron, in ωB97M-V and at its own structure, since the energy of one that doesn't depends on the basis.", "CCSD(T)": "On BHandHLYP's determinant of the same state, in x2c-QZVPPall with diffuse s to f functions (on H, x2c-TZVPPall with diffuse s and p). The empty orbitals are cut to the natural ones with fillings over about 10⁻⁴, and MP2 adds the rest. The valence is correlated, with the outer core of groups 1 to 12 and the filled d shell of groups 13 and 14. It isn't extrapolated to a complete basis.", "shared_terms": "Every method's value includes the same spin–orbit shift, from two-component X2C with Boettger's screening, in a split-valence basis, with 30% exact and 70% non-collinear Slater exchange, whose spin part is scaled where a transition metal's spin would otherwise change. In tests that scaling itself lowered a state by up to 0.14 eV (2% of an ionisation energy), and which states had it isn't recorded. The shift can also miss much of a degenerate level's lowering, which matters most in small radicals of heavy metals. Adiabatic values and thresholds are for 0 K, with the same unscaled zero-point energies. Vertical ones have none. An affinity is positive where the anion lies below the neutral.", "neutrals_whose_search_was_refined_in_PBE0-D3(BJ)_in_dft": ["Sc(OMe)3", "Sc(OMe)2", "OCH3"]}, "checks_against_measurements": ["On 24 measured vertical ionisation energies of transition metals' compounds (d⁰ and d¹⁰ halides and oxides, metallocenes and two carbonyls), ωB97M-V is off by a mean of 0.22 eV (2.3%), which passes the limit of 5% that was set beforehand, as do its trends. It had no case like this one, so this counts as unchecked.", "On 23 measured adiabatic ionisation energies of transition metals' compounds (small oxides, carbonyls, Cp compounds and three monofluorides), ωB97M-V is off by a mean of 0.22 eV (2.9%), which passes the limit of 5% that was set beforehand, as do its trends. It had no case like this one, so this counts as unchecked.", "On 36 measured adiabatic electron affinities of transition metals' compounds (mostly oxides and carbonyls, with only two halides), ωB97M-V is off by a mean of 0.20 eV (9.8%), which passes the limit of 12% that was set beforehand, as do its trends. It had no case like this one, so this counts as unchecked.", "On 14 measured vertical detachment energies (two thirds of them of metal halides' closed-shell anions), ωB97M-V is off by a mean of 0.13 eV (2.7%), but that is too few to judge. It gave no value for 1 more. Its mean signed error is -2.0%, and its largest is 0.22 eV. Its differences between related molecules are 17% off, and 5 of the 5 that are clearly not zero have the right sign. The other methods' mean errors are PBE0-D3(BJ) 11.1% on 14, r²SCAN-D4 15.0% on 14, B2GP-PLYP-D3(BJ) 5.4% on 14, CCSD(T) 1.2% on 14.", "On 16 measured thresholds of dissociative ionisation (of halomethanes, three hydrides and three carbonyls), ωB97M-V is off by a mean of 0.25 eV (2.1%), which passes the limit of 3% that was set beforehand, as do its trends. It had no case like this one, so this counts as unchecked.", "Vertical affinities and the other thresholds have no check of their own."], "check_of_the_search": "120 of these molecules, of up to 25 atoms, were drawn at random and calculated again from other starts, with twice the search. Of 63 main-group ones, 59 kept their ionisation energies and adiabatic affinity within 0.05 eV (about 0.5% of an ionisation energy), and in 1 a value changed by over 0.2 eV or only one search found the ion. Of 57 with a transition metal, 54 kept their ionisation energies and adiabatic affinity within 0.05 eV (about 0.5% of an ionisation energy), and in none a value changed by over 0.2 eV or only one search found the ion.", "check_in_a_second_code": "Psi4 1.11 repeated ωB97M-V's single points for 56 small molecules drawn at random, from its own first guess and with no search for the electronic state. Of 99 adiabatic ionisation energies and affinities, 88 agree within 0.02 eV (about 0.2% of an ionisation energy, or 1% of an affinity), and 9 differ by over 0.1 eV. In 8 of those Psi4's total energies are the higher, as they would be if it stopped in a higher state. The median difference is 0.3 meV. ", "doubts": ["Some of these results are doubtful; see the notes after them."], "ionisation": {"vertical_ionisation_energy": {"eV": {"ωB97M-V": 9.48, "PBE0-D3(BJ)": 8.85, "r²SCAN-D4": 8.42, "B2GP-PLYP-D3(BJ)": 9.22, "CCSD(T)": 9.55}, "agreement": "They agree on its sign, and span 1.13 eV (12% of ωB97M-V's).", "of_which_eV": {"spin–orbit": 0.0}}, "adiabatic_ionisation_energy": {"eV": {"ωB97M-V": 8.9, "PBE0-D3(BJ)": 8.73, "r²SCAN-D4": 8.53, "B2GP-PLYP-D3(BJ)": 8.98, "CCSD(T)": 9.07}, "agreement": "They agree on its sign, and span 0.54 eV (6% of ωB97M-V's).", "of_which_eV": {"zero-point": -0.06, "spin–orbit": 0.0}}, "the_ion's_relaxation_from_the_neutral's_structure_in_ωB97M-V_eV": -0.51, "the_orbital_that_is_emptied_in_ωB97M-V": {"percent_on": {"O 2p": 79, "H 1s": 14, "C 2p": 5}, "rms_radius_Å": 2.6, "without_that_electron_it_is_a": "doublet"}}, "attachment": {"adiabatic_electron_affinity": {"eV": {"ωB97M-V": 0.19, "PBE0-D3(BJ)": 0.34, "r²SCAN-D4": 0.39, "B2GP-PLYP-D3(BJ)": 0.22, "CCSD(T)": 0.28}, "agreement": "They agree on its sign, and span 0.20 eV (105% of ωB97M-V's).", "of_which_eV": {"zero-point": 0.08, "spin–orbit": 0.0}}, "anion's_vertical_detachment_energy": {"eV": {"ωB97M-V": 0.4, "PBE0-D3(BJ)": 0.54, "r²SCAN-D4": 0.54, "B2GP-PLYP-D3(BJ)": 0.45, "CCSD(T)": 0.51}, "agreement": "They agree on its sign, and span 0.14 eV (35% of ωB97M-V's).", "of_which_eV": {"spin–orbit": 0.0}}, "the_extra_electron's_orbital_in_the_relaxed_anion_in_ωB97M-V": {"percent_on": {"Sc 4s": 40, "Sc 3d": 30, "beyond the free atoms' filled and partly filled shells": 28}, "rms_radius_Å": 2.6, "without_that_electron_it_is_a": "singlet"}, "notes": ["At the neutral's structure, Sc(OMe)3⁻ isn't bound in these calculations, so no vertical affinity is given."]}, "breaking": {"a_threshold_is": "The least energy that an electron has to bring, for two parts at rest in their lowest forms. An ion can appear later than that, since no barrier or rate of breaking is calculated, and attachment happens only at the molecule's resonances, which aren't calculated either. A negative threshold means that the step gives out energy. To break a bond into neutrals or an ion pair, an electron usually has to excite the molecule first, which can take several eV more than the energy given. Only the breaks that are listed were calculated, and another, such as one within a ligand or the loss of H2 or HX, may need less.", "breaks": [{"parts": [{"species": "Sc(OMe)2", "name": "dimethoxoscandium", "spins": {"Sc(OMe)2": "doublet", "Sc(OMe)2⁺": "singlet", "Sc(OMe)2⁻": "singlet"}, "in_ωB97M-V_eV": {"adiabatic ionisation energy": 5.68, "adiabatic electron affinity": 0.68}}, {"species": "OCH3", "name": "methoxy radical", "spins": {"OCH3": "doublet", "OCH3⁺": "singlet", "OCH3⁻": "singlet"}, "in_ωB97M-V_eV": {"adiabatic ionisation energy, to OCH3⁺ (rearranged)": 7.17, "adiabatic electron affinity": 1.46}, "notes": ["OCH3⁺ has 1 stretched or broken C–H bond (1.89 Å) and 1 new O–H contact at a bonding distance (0.98 Å).", "In the search's def2-SVP, the lowest form with the neutral's bonds is a triplet 3.5 eV higher, which may not be a minimum."]}], "thresholds": [{"bond dissociation energy at 0 K": "Sc(OMe)3 → Sc(OMe)2 + OCH3", "eV": {"ωB97M-V": 4.84, "PBE0-D3(BJ)": 4.65, "r²SCAN-D4": 4.68, "B2GP-PLYP-D3(BJ)": 4.92, "CCSD(T)": 5.02}, "agreement": "They agree on its sign, and span 0.37 eV (8% of ωB97M-V's).", "of_which_eV": {"zero-point": -0.13, "spin–orbit": 0.0}}, {"dissociative ionisation": "e⁻ + Sc(OMe)3 → Sc(OMe)2⁺ + OCH3 + 2 e⁻", "eV": {"ωB97M-V": 10.51, "PBE0-D3(BJ)": 10.36, "r²SCAN-D4": 10.27, "B2GP-PLYP-D3(BJ)": 10.63, "CCSD(T)": 10.77}, "agreement": "They agree on its sign, and span 0.50 eV (5% of ωB97M-V's).", "of_which_eV": {"zero-point": -0.09, "spin–orbit": 0.0}, "dissociation_energy_of_Sc(OMe)3⁺_into_these_in_ωB97M-V_eV": 1.61}, {"dissociative ionisation": "e⁻ + Sc(OMe)3 → Sc(OMe)2 + OCH3⁺ (rearranged) + 2 e⁻", "eV": {"ωB97M-V": 12.01, "PBE0-D3(BJ)": 12.02, "r²SCAN-D4": 12.12, "B2GP-PLYP-D3(BJ)": 12.09, "CCSD(T)": 12.16}, "agreement": "They agree on its sign, and span 0.15 eV (1% of ωB97M-V's).", "of_which_eV": {"zero-point": -0.01, "spin–orbit": 0.0}, "dissociation_energy_of_Sc(OMe)3⁺_into_these_in_ωB97M-V_eV": 3.11}, {"dissociative attachment": "e⁻ + Sc(OMe)3 → Sc(OMe)2⁻ + OCH3", "eV": {"ωB97M-V": 4.16, "PBE0-D3(BJ)": 4.08, "r²SCAN-D4": 4.19, "B2GP-PLYP-D3(BJ)": 4.29, "CCSD(T)": 4.2}, "agreement": "They agree on its sign, and span 0.21 eV (5% of ωB97M-V's).", "of_which_eV": {"zero-point": -0.17, "spin–orbit": 0.0}, "dissociation_energy_of_Sc(OMe)3⁻_into_these_in_ωB97M-V_eV": 4.35}, {"dissociative attachment": "e⁻ + Sc(OMe)3 → Sc(OMe)2 + OCH3⁻", "eV": {"ωB97M-V": 3.37, "PBE0-D3(BJ)": 3.28, "r²SCAN-D4": 3.29, "B2GP-PLYP-D3(BJ)": 3.42, "CCSD(T)": 3.48}, "agreement": "They agree on its sign, and span 0.20 eV (6% of ωB97M-V's).", "of_which_eV": {"zero-point": -0.16, "spin–orbit": 0.0}, "dissociation_energy_of_Sc(OMe)3⁻_into_these_in_ωB97M-V_eV": 3.56}, {"ion pair": "e⁻ + Sc(OMe)3 → Sc(OMe)2⁺ + OCH3⁻ + e⁻", "eV": {"ωB97M-V": 9.05, "PBE0-D3(BJ)": 8.98, "r²SCAN-D4": 8.89, "B2GP-PLYP-D3(BJ)": 9.13, "CCSD(T)": 9.23}, "agreement": "They agree on its sign, and span 0.34 eV (4% of ωB97M-V's).", "of_which_eV": {"zero-point": -0.11, "spin–orbit": 0.0}}]}], "notes": ["In ωB97M-V the lowest dissociative ionisation here is e⁻ + Sc(OMe)3 → Sc(OMe)2⁺ + OCH3 + 2 e⁻, at 10.51 eV. It's the lowest in the other methods too.", "In ωB97M-V the lowest dissociative attachment here is e⁻ + Sc(OMe)3 → Sc(OMe)2 + OCH3⁻, at 3.37 eV. It's the lowest in the other methods too."]}, "structures": [{"species": "Sc(OMe)3", "spin": "singlet", "in_ωB97X-D3(BJ)": {"parts": [{"part": "Sc", "count": 1, "Hirshfeld_charge_e": 0.84}, {"part": "OMe", "count": 3, "distances_Å": {"Sc–O": 1.876}, "Hirshfeld_charge_e": -0.28}], "angles_degrees": {"O–Sc–O": [120]}, "zero_point_energy_eV": 3.381, "atoms_Å": "Sc 0.000 0.000 0.000; C -1.954 -1.868 -1.838; O -1.117 -1.081 -1.049; H -2.448 -1.265 -2.623; H -1.385 -2.671 -2.341; H -2.744 -2.346 -1.230; C 1.350 2.687 -1.282; O 0.772 1.541 -0.741; H 0.621 3.251 -1.893; H 2.205 2.430 -1.933; H 1.722 3.362 -0.488; C 0.603 -0.814 3.108; O 0.345 -0.457 1.787; H 0.407 -1.890 3.279; H -0.035 -0.242 3.806; H 1.657 -0.615 3.378"}}, {"species": "Sc(OMe)3⁺", "spin": "doublet", "⟨S²⟩_in_ωB97M-V": 0.75, "starts_relaxed": {"by the learned potential": 28, "by DFT": 2}, "in_ωB97X-D3(BJ)": {"parts": [{"part": "Sc", "count": 1, "Hirshfeld_charge_e": 0.96, "Hirshfeld_spin": 0.01}, {"part": "OMe", "count": 2, "distances_Å": {"Sc–O": 1.815}, "Hirshfeld_charge_e": -0.15, "Hirshfeld_spin": 0.01}, {"part": "OMe", "count": 1, "distances_Å": {"Sc–O": 2.156}, "Hirshfeld_charge_e": 0.34, "Hirshfeld_spin": 0.96}], "angles_degrees": {"O–Sc–O": [114, 115, 125]}, "zero_point_energy_eV": 3.319, "atoms_Å": "Sc 0.000 0.000 0.000; C -1.629 -2.057 -1.857; O -0.969 -1.237 -0.909; H -1.549 -1.616 -2.862; H -1.170 -3.058 -1.865; H -2.692 -2.152 -1.588; C 1.737 2.187 -1.592; O 1.029 1.289 -0.757; H 1.583 3.219 -1.242; H 1.382 2.101 -2.631; H 2.813 1.954 -1.559; C 1.326 -1.303 2.948; O 0.669 -0.675 1.935; H 0.669 -2.181 3.200; H 1.318 -0.691 3.870; H 2.315 -1.690 2.655"}}, {"species": "Sc(OMe)3⁻", "spin": "doublet", "⟨S²⟩_in_ωB97M-V": 0.75, "starts_relaxed": {"by the learned potential": 28, "by DFT": 2}, "in_ωB97X-D3(BJ)": {"parts": [{"part": "Sc", "count": 1, "Hirshfeld_charge_e": 0.19, "Hirshfeld_spin": 0.92}, {"part": "OMe", "count": 3, "distances_Å": {"Sc–O": 1.922}, "Hirshfeld_charge_e": -0.4, "Hirshfeld_spin": 0.03}], "angles_degrees": {"O–Sc–O": [114]}, "zero_point_energy_eV": 3.3, "atoms_Å": "Sc 0.000 0.000 0.000; C -2.224 -1.620 -1.803; O -1.230 -1.000 -1.087; H -1.868 -2.559 -2.279; H -3.094 -1.895 -1.166; H -2.618 -0.976 -2.622; C 0.640 2.986 -1.226; O 0.453 1.722 -0.721; H 1.696 3.161 -1.526; H 0.382 3.777 -0.488; H 0.017 3.176 -2.129; C -0.896 0.194 3.159; O -0.470 0.042 1.863; H -0.899 1.259 3.481; H -0.247 -0.354 3.877; H -1.931 -0.188 3.310"}}], "notes_on_the_results": {"doubts": ["In r²SCAN-D4 the adiabatic ionisation energy is above the vertical one, by up to 0.18 eV in electronic energy, which a method's own lowest structures and states couldn't give. These are single points on ωB97X-D3(BJ)'s, so at least one of the two values is poor there."]}, "run_times": ["ωB97X-D3(BJ) relaxations of a neutral species, with its vibrations, and its single points in four functionals and with spin–orbit coupling, and its ions at that structure, its Hartree–Fock orbitals and its dipole in small fields, in PySCF (16 atoms): 704 s on 8 vCPUs (AMD EPYC).", "CCSD(T) in a quadruple-zeta basis, in PySCF, 5 runs (16 atoms): 1,181 to 7,597 s each on 32 vCPUs (AMD EPYC, Intel Xeon).", "search over the ions' shapes, conformers and spins, with the learned potential OrbMol-v2, 3 runs (5 to 16 atoms): 34 to 91 s each on 4 vCPUs (AMD EPYC).", "ωB97X-D3(BJ) relaxations of a cation, with its vibrations, and its single points in four functionals and with spin–orbit coupling, in PySCF (16 atoms): 870 s on 8 vCPUs (AMD EPYC).", "ωB97X-D3(BJ) relaxations of an anion, with its vibrations, and its single points in four functionals and with spin–orbit coupling, in PySCF (16 atoms): 1,219 s on 8 vCPUs (AMD EPYC).", "ωB97X-D3(BJ) relaxations of a neutral species, with its vibrations, and its single points in four functionals and with spin–orbit coupling, and its ions at that structure, its Hartree–Fock orbitals and its dipole in small fields, in PySCF, 2 runs (5 to 11 atoms): 64 to 923 s each on 4 vCPUs (AMD EPYC).", "CCSD(T) in a quadruple-zeta basis, in PySCF, 6 runs (11 atoms): 183 to 1,034 s each on 16 vCPUs (AMD EPYC).", "ωB97X-D3(BJ) relaxations of a cation, with its vibrations, and its single points in four functionals and with spin–orbit coupling, in PySCF, 2 runs (5 to 11 atoms): 71 to 639 s each on 4 vCPUs (AMD EPYC).", "ωB97X-D3(BJ) relaxations of an anion, with its vibrations, and its single points in four functionals and with spin–orbit coupling, in PySCF, 2 runs (5 to 11 atoms): 70 to 1,245 s each on 4 vCPUs (AMD EPYC).", "CCSD(T) in a quadruple-zeta basis, in PySCF, 3 runs (5 atoms): 11 to 30 s each on 4 vCPUs (AMD EPYC)."]}